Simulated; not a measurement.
{"material": "AlN with Ca on 16.7% of the cation sites and Si on 16.7% of the cation sites, stress-free", "wanted": "its permittivity, stiffness and piezoelectric constants", "series": ["AlN with 8 X on cation sites and 8 Si on cation sites, in a cell of 48 formula units, stress-free: the element X changes", "AlN with 8 Ca on cation sites and 8 X on cation sites, in a cell of 48 formula units, stress-free: the element X changes", "AlN with n Ca on cation sites and n Si on cation sites, in a cell of 48 formula units, stress-free: the number n changes"], "method": "Plane-wave PAW DFT in our DFT code, at 0 K, in a neutral periodic cell of 48 formula units, Al32Ca8Si8N48, with a smooth cutoff centred at 570 eV (510 in HSE06). Structures were searched with the learned potential PET-MAD, and relaxed on the forces of r²SCAN+rVV10. The cations are in one fixed quasi-random arrangement. The cell's a and c are relaxed, and it keeps its hexagonal shape. Values in r²SCAN, PBEsol, LDA and HSE06 are each relaxed again in that functional, on its own lattice. Gaps are between the last filled and the first empty level on four k-points that include Γ, after a search for lower electronic states. Optical permittivities and Born charges are by perturbation theory, on k-points that our DFT code refines. The ions' harmonic response, the stiffness and the Berry phases are by finite differences on the k-point (¼, ¼, ¼), and in HSE06 on those four points.", "definitions": "Permittivities are relative and at fixed strain, stiffnesses are at fixed field, and piezoelectric constants are the proper ones. All are those of one domain, with no part from moving walls, hopping defects or a change of phase. Axis 3 is c, from a cation to the anion that it bonds along c, and the tensors are averaged about it. d33f = e33/C33 and e31f = e31 − e33·C13/C33 are a clamped film's, kt² = e33²/(e33² + ε₀·ε33·C33), and the sound speed is the longitudinal one at open circuit. The effective polar frequency is that at which one vibration with all the Born charges' strength would give the ions' part of the permittivity. The shifts are means along axis 3, for a field or a strain along it, and linearity is tested only there. Coordinations are Hoppe's effective ones.", "known_errors": ["Mean errors of r²SCAN+rVV10 against measurements at room temperature, with marks that were set beforehand: undoped wurtzites' stiffness, 5% on 15 values (mark 10%); undoped wurtzites' piezoelectric constants, 17% on 6 values (mark 20%); undoped wurtzites' static permittivity, 8% on 5 values (mark 15%); AlScN's stiffness, 5% on 14 values (mark 10%) and 8% on 6 changes with doping (mark 50%); AlScN's piezoelectric constants e, 10% on 11 values (mark 20%) and 22% on 2 changes with doping (mark 50%); AlScN's piezoelectric constants d, 13% on 7 values (mark 30%); d33 in wurtzite alloys other than AlScN, 57% on 4 values (mark 30%), which misses; their gain in d33, 37% on 6 changes with doping (mark 50%); AlN alloys' coupling, 36% on 7 values (mark 30%) and 65% on 2 changes with doping (mark 50%), which misses; AlN alloys' sound speed, 6% on 5 values (mark 7%) and 20% on 3 changes with doping (mark 50%); AlN alloys' static permittivity, 19% on 8 values (mark 20%); wurtzites' optical permittivity, 12% on 11 values (mark 10%) and 37% on 5 changes with doping (mark 50%), which misses.", "For AlN and its alloys alone, the sizes were off by these amounts: static permittivity −35 to +15% (9 values); constants e −13 to +24% (14 values); constants d −22 to +28% (9 values); coupling −4 to +94% (7 values); stiffness −16 to +14% (19 values); optical permittivity −6 to −3% (3 values).", "Most alloys' measured values are films' or resonators', and laboratories differ by up to about half, so that error may not all be the method's. Strained films, GaN's piezoelectric constants and hosts other than AlN, GaN and ZnO weren't checked against measurements.", "Against denser k-meshes, in three alloys, the semilocal permittivities, stiffnesses and e33 moved by 0.2% at most, and the shears' e by under 2%.", "In 8 polar cells VASP, along our DFT code's patterns of shifts, differed on average by 12.6% in the ions' part of ε33, 1.2% in e33 and 0.3% in C33.", "In 12 nitride alloys, the standard deviation between two or three quasi-random arrangements was 0 to 8% in e33, 1 to 12% in d33f and 0 to 5% in ε33."], "doubts": ["Some of these results are doubtful; see the notes after them."], "phases": {"wurtzite": {"static_permittivity_33": {"r²SCAN+rVV10": 10.88, "r²SCAN": 11.27, "PBEsol": 11.51, "LDA": 11.08, "HSE06": 11.45}, "static_permittivity_11": {"r²SCAN+rVV10": 9.11, "r²SCAN": 9.14, "PBEsol": 9.7, "LDA": 9.48, "HSE06": 8.99}, "optical_permittivity_33": {"r²SCAN+rVV10": 4.61, "r²SCAN": 4.59, "PBEsol": 5.04, "LDA": 4.95, "HSE06": 4.46}, "optical_permittivity_11": {"r²SCAN+rVV10": 4.49, "r²SCAN": 4.47, "PBEsol": 4.9, "LDA": 4.82, "HSE06": 4.35}, "e33_C_per_m2": {"r²SCAN+rVV10": 1.04, "r²SCAN": 0.85, "PBEsol": 1.19, "LDA": 1.32, "HSE06": 0.79}, "e31_C_per_m2": {"r²SCAN+rVV10": -0.58, "r²SCAN": -0.58, "PBEsol": -0.61, "LDA": -0.63, "HSE06": -0.63}, "e15_C_per_m2": {"r²SCAN+rVV10": -0.36, "r²SCAN": -0.34, "PBEsol": -0.38, "LDA": -0.41, "HSE06": -0.36}, "d33_pm_per_V": {"r²SCAN+rVV10": 5.2, "r²SCAN": 4.5, "PBEsol": 6.5, "LDA": 6.8, "HSE06": 4.5}, "d31_pm_per_V": {"r²SCAN+rVV10": -2.5, "r²SCAN": -2.3, "PBEsol": -3.0, "LDA": -3.1, "HSE06": -2.4}, "d15_pm_per_V": {"r²SCAN+rVV10": -3.9, "r²SCAN": -3.7, "PBEsol": -4.5, "LDA": -4.6, "HSE06": -3.8}, "d33f_pm_per_V": {"r²SCAN+rVV10": 3.51, "r²SCAN": 2.93, "PBEsol": 4.3, "LDA": 4.54, "HSE06": 2.77}, "e31f_C_per_m2": {"r²SCAN+rVV10": -0.94, "r²SCAN": -0.87, "PBEsol": -1.04, "LDA": -1.11, "HSE06": -0.9}, "thickness_coupling_kt2_percent": {"r²SCAN+rVV10": 3.7, "r²SCAN": 2.4, "PBEsol": 4.8, "LDA": 5.8, "HSE06": 2.1}, "C33_GPa": {"r²SCAN+rVV10": 297, "r²SCAN": 289, "PBEsol": 276, "LDA": 292, "HSE06": 285}, "C11_GPa": {"r²SCAN+rVV10": 314, "r²SCAN": 312, "PBEsol": 294, "LDA": 308, "HSE06": 314}, "C12_GPa": {"r²SCAN+rVV10": 130, "r²SCAN": 127, "PBEsol": 125, "LDA": 133, "HSE06": 128}, "C13_GPa": {"r²SCAN+rVV10": 101, "r²SCAN": 98, "PBEsol": 101, "LDA": 108, "HSE06": 99}, "C44_GPa": {"r²SCAN+rVV10": 93, "r²SCAN": 93, "PBEsol": 85, "LDA": 89, "HSE06": 94}, "sound_speed_along_c_km_per_s": {"r²SCAN+rVV10": 9.75, "r²SCAN": 9.6, "PBEsol": 9.49, "LDA": 9.68, "HSE06": 9.49}, "gap_eV": {"r²SCAN+rVV10": 2.91, "r²SCAN": 2.92, "PBEsol": 2.36, "LDA": 2.57, "HSE06": 3.69}, "lattice_constants_A": {"r²SCAN+rVV10": [3.181, 5.078], "r²SCAN": [3.185, 5.087], "PBEsol": [3.187, 5.08], "LDA": [3.162, 5.036], "HSE06": [3.182, 5.077]}, "what_explains_them_in_r²SCAN+rVV10": {"c_over_a": 1.596, "mean_u": 0.3833, "least_and_most_buckling_of_a_column_A": [0.18, 0.76], "volume_per_cation_site_A3": 22.24, "density_g_per_cm3": 3.237, "by_element": {"Al": {"coordination": 3.8, "bond_A": 1.893, "bader_charge_e": 2.49, "born_charge_11_33_e": [2.59, 2.7], "shift_against_N_pm_per_MV_per_cm": 0.29, "shift_against_N_pm_per_percent_of_strain": 0.62}, "Ca": {"coordination": 4.0, "bond_A": 2.254, "bader_charge_e": 1.43, "born_charge_11_33_e": [2.19, 2.21], "shift_against_N_pm_per_MV_per_cm": 0.33, "shift_against_N_pm_per_percent_of_strain": 2.0}, "Si": {"coordination": 3.8, "bond_A": 1.772, "bader_charge_e": 3.12, "born_charge_11_33_e": [3.1, 3.16], "shift_against_N_pm_per_MV_per_cm": 0.21, "shift_against_N_pm_per_percent_of_strain": 0.44}, "N": {"coordination": 3.3, "bond_A": 1.869, "bader_charge_e": -2.42, "born_charge_11_33_e": [-2.61, -2.7]}}, "largest_shear_stress_that_the_held_shape_leaves_GPa": 1.5, "effective_polar_frequency_11_33_per_cm": [593, 526], "ions'_part_of_the_permittivity_33": {"linear": 6.27, "between fields of ±1 MV/cm": 6.28}, "with_the_ions_clamped": {"e33_C_per_m2": -0.46, "C33_GPa": 429}, "ions'_part_of_e33_C_per_m2": {"linear": 1.51, "between strains of ±0.5%": 1.49}}}}, "changes": {"from": "AlN, stress-free", "the wurtzite phase's static permittivity along c": {"r²SCAN+rVV10": 1.73, "r²SCAN": 2.1, "PBEsol": 1.72, "LDA": 1.55, "HSE06": 2.3, "methods_agree_on_the_sign": "yes"}, "the wurtzite phase's e33, in C/m²": {"r²SCAN+rVV10": -0.47, "r²SCAN": -0.61, "PBEsol": -0.4, "LDA": -0.32, "HSE06": -0.74, "methods_agree_on_the_sign": "yes"}, "the wurtzite phase's d33 with its plane clamped, in pm/V": {"r²SCAN+rVV10": -0.41, "r²SCAN": -0.88, "PBEsol": -0.18, "LDA": 0.11, "HSE06": -1.25, "methods_agree_on_the_sign": "no"}, "the wurtzite phase's thickness coupling kt², in %": {"r²SCAN+rVV10": -3.1, "r²SCAN": -4.0, "PBEsol": -2.8, "LDA": -2.1, "HSE06": -5.0, "methods_agree_on_the_sign": "yes"}, "the wurtzite phase's C33, in GPa": {"r²SCAN+rVV10": -87, "r²SCAN": -95, "PBEsol": -78, "LDA": -79, "HSE06": -96, "methods_agree_on_the_sign": "yes"}}, "r²SCAN+rVV10_structure_of_the_wurtzite_phase": {"cell_A": [[9.542, 0.0, 0.0], [0.0, 11.018, 0.0], [0.0, 0.0, 10.156]], "fractional_positions": {"Al": "0.9970 0.9991 0.9995; 0.1738 0.2460 0.0022; 0.0029 0.1568 0.2480; 0.9983 0.9981 0.4995; 0.1653 0.2569 0.5023; 0.9997 0.1690 0.7484; 0.1627 0.4198 0.7378; 0.9867 0.6668 0.2526; 0.1626 0.9123 0.2494; 0.0004 0.5010 0.5060; 0.9980 0.6641 0.7471; 0.1519 0.9061 0.7499; 0.3335 0.1592 0.2519; 0.4996 0.4213 0.2479; 0.5019 0.2575 0.4935; 0.3289 0.5030 0.0189; 0.4995 0.7304 0.0034; 0.5098 0.9171 0.2589; 0.5147 0.7506 0.4952; 0.5156 0.9020 0.7492; 0.8413 0.2583 0.9948; 0.6700 0.1683 0.2550; 0.6691 0.0037 0.5020; 0.8374 0.2477 0.4987; 0.6701 0.1775 0.7418; 0.8411 0.4175 0.7445; 0.6700 0.4947 0.0080; 0.8272 0.9178 0.2625; 0.6694 0.4995 0.4975; 0.8312 0.7534 0.5091; 0.6746 0.6619 0.7444; 0.8370 0.9279 0.7442", "Ca": "0.1587 0.4057 0.2429; 0.3335 0.9867 0.9848; 0.3312 0.9941 0.4966; 0.3383 0.1599 0.7395; 0.5085 0.4232 0.7632; 0.3366 0.6926 0.7518; 0.6563 0.0187 0.9900; 0.8218 0.7594 0.9825", "Si": "0.0006 0.4987 0.9996; 0.1635 0.7361 0.0065; 0.1462 0.7481 0.4962; 0.5018 0.2645 0.0132; 0.3340 0.6644 0.2546; 0.3248 0.4983 0.5049; 0.8325 0.4190 0.2489; 0.6702 0.6654 0.2603", "N": "0.9937 0.9910 0.1907; 0.1668 0.2152 0.1805; 0.0023 0.1653 0.4356; 0.1685 0.4273 0.4584; 0.0069 0.0066 0.6841; 0.1440 0.2624 0.6849; 0.0072 0.1690 0.9396; 0.1584 0.4196 0.9626; 0.9647 0.5098 0.1743; 0.1685 0.7376 0.1897; 0.9985 0.6629 0.4396; 0.1366 0.8899 0.4292; 0.9994 0.5031 0.6913; 0.1332 0.7546 0.6628; 0.0268 0.6452 0.9405; 0.1343 0.8784 0.9431; 0.3362 0.9877 0.2219; 0.5061 0.2515 0.1932; 0.3316 0.1948 0.4336; 0.4900 0.4331 0.4399; 0.3316 0.9547 0.7243; 0.5236 0.2491 0.6664; 0.3543 0.1963 0.9583; 0.4956 0.4195 0.9942; 0.3472 0.5187 0.2032; 0.5042 0.7348 0.2059; 0.3171 0.6665 0.4356; 0.5285 0.9043 0.4367; 0.3164 0.5018 0.6713; 0.5375 0.7507 0.6685; 0.3199 0.6648 0.9751; 0.5174 0.8742 0.9294; 0.6706 0.0048 0.2116; 0.8365 0.2658 0.1896; 0.6724 0.1730 0.4373; 0.8399 0.4166 0.4238; 0.6682 0.0080 0.6920; 0.8392 0.2534 0.6874; 0.6600 0.2193 0.9338; 0.8487 0.4257 0.9402; 0.6775 0.5049 0.2039; 0.8169 0.7481 0.2140; 0.6725 0.6605 0.4311; 0.8341 0.9170 0.4511; 0.7007 0.5088 0.6727; 0.8377 0.7537 0.7011; 0.6384 0.6360 0.9260; 0.8468 0.9447 0.9190"}}, "notes_on_the_results": {"doubts": ["The methods disagree widely on the wurtzite phase's d33 with its plane clamped, in pm/V: from 2.77 to 4.54."]}, "run_times": ["one phase's search with PET-MAD, and its r²SCAN+rVV10 relaxations in our DFT code, 2 runs (96 atoms): 177 to 257 s each on 8 vCPUs (AMD EPYC).", "r²SCAN+rVV10 relaxations and responses to fields and strains, for 1 phase, in our DFT code (96 atoms): 683 s on 16 vCPUs (AMD EPYC).", "the phases relaxed again in r²SCAN, in our DFT code, with steps from PET-MAD (96 atoms): 37 s on 8 vCPUs (AMD EPYC).", "r²SCAN relaxations and responses to fields and strains, for 1 phase, in our DFT code (96 atoms): 469 s on 16 vCPUs (AMD EPYC).", "the phases relaxed again in PBEsol, in our DFT code, with steps from PET-MAD (96 atoms): 43 s on 8 vCPUs (AMD EPYC).", "PBEsol relaxations and responses to fields and strains, for 1 phase, in our DFT code (96 atoms): 403 s on 16 vCPUs (AMD EPYC).", "the phases relaxed again in LDA, in our DFT code, with steps from PET-MAD (96 atoms): 27 s on 8 vCPUs (AMD EPYC).", "LDA relaxations and responses to fields and strains, for 1 phase, in our DFT code (96 atoms): 299 s on 16 vCPUs (AMD EPYC).", "HSE06 relaxations and responses to fields and strains, for 1 phase, in our DFT code (96 atoms): 137 s on one H200."]}